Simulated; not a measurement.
{"formula": "In2AsP", "space_group": "R3m", "property": "surface energy and band edges", "of": {"face": "(1 0 -1 1)", "terminations": ["half a plane of In, with As at 1.36 Å beneath it as cut", "half a plane of In, with P at 0.44 Å beneath it as cut"]}, "method": {"name": "r²SCAN+rVV10 on a slab", "program": "dft"}, "notes": ["The cut leaves half of one plane on each side, and a face that ends in a whole plane can have very different values.", "The slab's two sides differ, so its energy and stress are their means, and any pair of numbers is in the order of the terminations.", "The slab is bare and stoichiometric. A learned potential (PET-OMat) chose its cut."], "caution": "Some of these results are doubtful; see the notes after them.", "values": {"mean_surface_energy_J_per_m2": null, "ionisation_energy_eV": null, "electron_affinity_eV": null}, "structure": {"cell": {"a": 4.23, "c": 20.728}, "sites": [["In", "3a", 0, 0, 0], ["In", "3a", 0, 0, 0.4955], ["As", "3a", 0, 0, 0.6224], ["P", "3a", 0, 0, 0.1231]], "relaxed_in": "r²SCAN+rVV10", "starting_structure": "a calculated one from the Alexandria database", "slab": {"atoms": 48, "thickness_A": 21.6, "surface_cell": {"a": 7.33, "b": 8.46, "gamma": 73.2}}}, "ground_state": {"method": "r²SCAN+rVV10", "program": "dft", "energy_above_hull_meV_per_atom": 6, "magnetic_order": "none"}, "notes_on_the_results": {"notes": ["As cut, the slab has an electric field inside, from a polar cut or from charge that passes between its sides, and it wasn't relaxed. Another termination of this face needn't have one. Such a field tilts a slab's levels, and makes its energy depend on its thickness. So its figures are unreliable, and none is given as a value.", "The cut breaks 5.1 In–As (2.61 Å) and 5.1 In–P (2.55 to 2.57 Å) bonds per nm², for the two new faces together.", "The remaining notes are on the crystal's structure and ground state.", "At its size, the gap in r²SCAN+rVV10 is typically 20 to 40% too narrow, by our tests, and can be under half the real one."], "on_the_method": {"known_error": "None applies, since it gives no value."}}, "run_times": {"this_property": ["The learned potential PET-OMat, first guess at the structure, which DFT may not use (4 atoms): 13 s on 4 vCPUs (AMD EPYC).", "The learned potential PET-OMat, screening and relaxations of candidate slabs, 5 runs (at most 128 atoms): from 31 s (1 face) to 3.4 min (12 faces) on 16 vCPUs (AMD EPYC), summing to 6.0 min.", "r²SCAN+rVV10 relaxation in a fixed cell, 4 runs (cell with vacuum): from 45 s (40 atoms, 16 k-points, 5 steps) to 55 s (40 atoms, 12 k-points, 5 steps) on 16 vCPUs (AMD EPYC), summing to 3.3 min.", "r²SCAN+rVV10 single point, 20 runs: from 16 s (12 atoms, 169 k-points, cell with vacuum) to 3.4 min (48 atoms, 56 k-points, cell with vacuum) on 16 vCPUs (AMD EPYC), summing to 19 min.", "r²SCAN+rVV10 single point, 11 runs: from 10 s (4 atoms, 256 k-points) to 82 s (4 atoms, 1,872 k-points) on 4 vCPUs (AMD EPYC), summing to 5.3 min.", "r²SCAN+rVV10 single point with band energies, 2 runs (40 atoms, cell with vacuum): 59 s (16 k-points, bands at 20 k-points) and 64 s (21 k-points, bands at 21 k-points) on 16 vCPUs (AMD EPYC).", "r²SCAN+rVV10 single point with band energies (4 atoms, 196 k-points, bands at 1 k-point): 6 s on 4 vCPUs (AMD EPYC).", "HSE06 single point with band energies (4 atoms, 196 k-points, bands at 2 k-points): 22 s on 16 vCPUs (AMD EPYC).", "HSE06 single point, 2 runs (28 atoms, cell with vacuum): 5.5 min (9 k-points) and 12 min (8 k-points) on 16 vCPUs (AMD EPYC).", "Together these used 13 vCPU-hours.", "These runs were for 8 cuts of its faces together."]}}